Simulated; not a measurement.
{"formula": "NbRh", "space_group": "P4/mmm", "property": "core-level shift in X-ray photoemission", "of": {"line": "Rh 3d", "reference": "rhodium, in space group 225"}, "method": {"name": "r²SCAN without spin–orbit coupling, with a core electron lifted to the Fermi level on one atom in a supercell of 32 atoms, and the valence electrons relaxed (ΔSCF). Our own script subtracts the reference crystal's result", "program": "VASP 6.6.1", "known_error": "In our tests on 43 lines of metals it missed the measured shifts by 0.3 eV on average, and Pd's and Pt's in intermetallics were about 0.6 too high."}, "notes": ["A positive shift is a higher binding energy than the reference's. The initial-state part is from the level's depth in the ground state, and the screening part is positive where the hole is screened less well than in the reference. Satellites, vibrations and surfaces are left out.", "The level's depth is from the crystal's own cell, and the screening part from two runs of the supercell with the same settings, with the hole and without. There the hole's atom is a species of its own, and the others may have softer PAW files.", "The reference was calculated at its measured structure."], "values": {"binding_energy_from_the_fermi_level_eV": 307.15, "binding_energy_shift_eV": -0.05, "initial_state_part_eV": -0.29, "screening_part_eV": 0.24, "counted_from": "the Fermi level", "reference_counted_from": "the Fermi level"}, "structure": {"cell": {"a": 2.849, "c": 3.851}, "sites": [["Nb", "1a", 0, 0, 0], ["Rh", "1d", 0.5, 0.5, 0.5]], "relaxed_in": "r²SCAN", "starting_structure": "a measured one from the Crystallography Open Database"}, "ground_state": {"method": "r²SCAN", "program": "our DFT code", "energy_above_hull_meV_per_atom": 0, "magnetic_order": "none"}, "run_times": {"this_property": ["VASP, r²SCAN ground state with its core levels, 2 runs: 19 s (1 atom, 25×25×25 k-mesh) and 41 s (2 atoms, 6,760 k-points) on 16 vCPUs.", "VASP, r²SCAN ΔSCF core-level binding energy from a ground state and a core-hole run, 2 runs: 5.8 min (32 atoms, 75 k-points) and 7.0 min (27 atoms, 4×4×4 k-mesh) on 16 vCPUs (AMD EPYC).", "Together these used 3.7 vCPU-hours.", "Its runs, timed or not, include those on its reference."]}}